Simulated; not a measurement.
{"formula": "SrAgScTe3", "space_group": "Cmcm", "property": "spin–orbit splittings at the band edges", "method": {"name": "r²SCAN with spin–orbit coupling", "program": "dft", "known_error": "In our tests on 11 semiconductors with no atom heavier than tellurium, r²SCAN's split-off energies were typically 5% under the measured ones (in Carrier and Wei, arXiv:cond-mat/0403409), while its gaps are usually too narrow, and its spin splittings have had only one test against measurement (Sakano et al., arXiv:1205.3005)."}, "notes": ["The bands, and so the gap, were made self-consistent with spin–orbit coupling, with no atom moved.", "The crystal has an inversion, which with time reversal keeps every level twofold, so no band's spins are split.", "Coordinates of k are in the reciprocal axes of the conventional cell.", "The remaining notes are on the crystal's structure and ground state.", "r²SCAN+rVV10 puts Cu's and Ag's filled d levels too high, so such a compound's gap is typically 0.6 to 1.1 eV too narrow, and can close.", "With spin–orbit coupling a gap in r²SCAN+rVV10 is usually too narrow, so it needn't be nearer the real one than the gap without."], "caution": "Some of these results are doubtful; see the notes after them.", "structure": {"cell": {"a": 4.32, "b": 14.438, "c": 11.081}, "sites": [["Ag", "4c", 0, 0.4674, 0.25], ["Sr", "4c", 0, 0.7619, 0.25], ["Sc", "4a", 0, 0, 0], ["Te", "4c", 0, 0.0862, 0.25], ["Te", "8f", 0, 0.3611, 0.0456]], "relaxed_in": "r²SCAN+rVV10", "starting_structure": "a calculated one from the Alexandria database"}, "values": {"r²SCAN_gap_without_the_coupling_eV": 0.68, "r²SCAN_gap_with_the_coupling_eV": 0.47, "valence_top_at": "Γ", "conduction_bottom_at": "zone-boundary point k = (0, 1, 0)", "valence_spin_splitting_meV": 0, "valence_spin_splitting_coefficient_α_eV_Å": 0, "conduction_spin_splitting_meV": 0, "conduction_spin_splitting_coefficient_α_eV_Å": 0}, "ground_state": {"method": "r²SCAN+rVV10", "program": "dft", "energy_above_hull_meV_per_atom": 36, "magnetic_order": "none"}, "notes_on_the_results": {"notes": ["Without the coupling, the valence edge at Γ has three levels within 354 meV. With it, the second pair of levels there lies 206 meV lower than the first, and the third 850 meV lower. The closest fit to one threefold level has a split-off energy of 696 meV. That doesn't count as a value, since levels so far apart may be unrelated, and fit by chance.", "Without the coupling, the conduction edge isn't a threefold level that lies clear of the other bands, so it gets no split-off energy.", "The remaining notes are on the crystal's structure and ground state.", "The crystal lies 36 meV per atom above another structure of this formula, one from OQMD in space group Pnma."]}, "run_times": {"this_property": ["r²SCAN single point, 2 runs (12 atoms): 10 s (24 k-points) and 18 s (120 k-points) on 4 vCPUs (Intel Xeon).", "r²SCAN single point with band energies (12 atoms, 80 k-points, bands at 99 k-points): 23 s on 16 vCPUs (Intel Xeon).", "r²SCAN single point with band energies (12 atoms, 80 k-points, bands at 8 k-points): 21 s on 4 vCPUs (Intel Xeon).", "r²SCAN+SOC single point with band energies (12 atoms, 81 k-points, with a search for the band edges over many further k-points): 24 s on 16 vCPUs (Intel Xeon).", "Together these used 16 vCPU-minutes."]}}